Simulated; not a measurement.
{"formula": "YScRuSi2", "space_group": "I-4m2", "property": "orbital make-up of the electronic states", "method": {"name": "r²SCAN, with Löwdin's projections of the states", "program": "our DFT code", "known_error": "In our tests on 61 crystals, our DFT code and VASP agreed within 0.05 eV on a centre and 1 point on a share nine times in ten, but another choice of orbitals often changes a share by 10 to 60% of itself, and typically moves a centre by 0.1 eV, or by 0.3 for an early metal's d and 0.7 for a metal's p."}, "notes": ["Our DFT code projects the states on free atoms' orbitals, made orthogonal by Löwdin's method, and our own script averages over energy, so counts and shares are approximate.", "A shell's centre is the mean energy of the middle 80% of its filled states, over all its element's atoms, and its marks are the means around their 10% and 90% points. Its count includes its share of the bonds, so a formally empty shell has one too.", "Energies are from the Fermi level, and states are counted down to −12 eV, or −17 for Y 4d, Sc 3d and Si 3p. A shell may have gaps between its marks, so its centre is a mean and needn't be a level. Weight in a distant band can pull a mark far out, and the centre too.", "Densities of states are of both spins, and are converged to about 5%, except beside narrow peaks and in dips. Those at the Fermi level are averaged over about 0.1 eV, so beside a steep edge they take in its tail.", "The rest of the states lies in shells that aren't named, such as most elements' outer s, or in no orbital, as between the atoms. Most metals' empty p shells aren't projected on, so their neighbours' counts and shares take in part of that weight.", "The d shells of Y and Sc are wide enough to take in part of the neighbours' states, so their weight in the filled states and at the Fermi level can be too high."], "structure": {"cell": {"a": 4, "c": 11.304}, "sites": [["Y", "2a", 0, 0, 0], ["Sc", "2c", 0, 0.5, 0.25], ["Ru", "2d", 0, 0.5, 0.75], ["Si", "4e", 0, 0, 0.396]], "relaxed_in": "r²SCAN", "starting_structure": "a calculated one from the Alexandria database"}, "values": {"filled_shells": {"Y 4d": {"electrons_per_atom": 2.1, "centre_eV": -2.45, "lower_mark_eV": -7.3, "upper_mark_eV": -0.5}, "Sc 3d": {"electrons_per_atom": 1.9, "centre_eV": -2.23, "lower_mark_eV": -5.6, "upper_mark_eV": -0.7}, "Ru 4d": {"electrons_per_atom": 7.5, "centre_eV": -2.19, "lower_mark_eV": -4.0, "upper_mark_eV": -0.8}, "Si 3p": {"electrons_per_atom": 3.0, "centre_eV": -3.09, "lower_mark_eV": -5.6, "upper_mark_eV": -1.1}}, "states_at_the_fermi_level_per_eV_per_atom": 0.4, "mean_states_per_eV_per_atom_in_ranges_from_the_fermi_level": {"−1.5 to 0 eV": 0.68, "−0.3 to 0 eV": 0.44, "0 to 0.3 eV": 0.45, "0 to 1.5 eV": 0.43}, "shares_at_the_fermi_level_percent": {"Ru 4d": 31, "Y 4d": 23, "Si 3p": 20, "Sc 3d": 14, "the rest": 11}, "states_at_the_fermi_level_per_eV_per_atom_of_its_element": {"Y 4d": 0.46, "Sc 3d": 0.29, "Ru 4d": 0.63, "Si 3p": 0.2}}, "ground_state": {"method": "r²SCAN", "program": "our DFT code", "energy_above_hull_meV_per_atom": 102, "magnetic_order": "none"}, "notes_on_the_results": {"notes": ["Within 1.5 eV of the Fermi level the density of states, per eV and atom and averaged over about 0.1 eV, is highest (1.30) at −1.25 eV. It stays above half of that from −2.38 to −1.02 eV, which reaches beyond those 1.5 eV. Within 1.5 eV of the Fermi level it is lowest (0.20) at +0.70 eV."]}, "run_times": {"this_property": ["Our DFT code, r²SCAN single point with density of states (5 atoms, 10×10×10 k-mesh, 17×17×17 k-mesh for the density of states): 85 s on 4 vCPUs (Intel Xeon)."]}}